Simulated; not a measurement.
{"formula": "Li3CaZn8", "space_group": "P3m1", "property": "relaxed structure and formation energy", "method": {"name": "r²SCAN", "program": "dft", "known_error": "On alloys and other crystals with few anions or none in our tests, it missed measured formation enthalpies by 0.05 eV per atom and volumes by 1.5% on average. Its competing phases and elements may have used any of our builds. Put on one zero, their energies agreed within 0.13 meV per atom in nine of ten, but about one magnetic run in fifty ended in another state."}, "notes": ["A learned potential took the relaxation's first steps, and DFT finished it. No distortion of lower symmetry was looked for, except any that an order of spins or orbitals brings, so the crystal may be unstable against one.", "The hull is built from a list of measured and predicted phases of these elements, in the same method. Most of those were relaxed by a learned potential and then loosely by DFT, which in a few left the potential's cell as it was.", "The states at the Fermi level are averaged over about 0.1 eV.", "A label such as Li1 counts that element's sites, in the structure's order.", "The formation energy is relative to bcc Li, fcc Ca and hcp Zn.", "Our list of phases has no other structure of this formula, so none was compared."], "structure": {"cell": {"a": 5.173, "c": 8.517}, "sites": [["Li", "1a", 0, 0, 0], ["Li", "1a", 0, 0, 0.3574], ["Li", "1b", "1/3", "2/3", 0.4727], ["Ca", "1b", "1/3", "2/3", 0.8553], ["Zn", "1c", "2/3", "1/3", 0.4166], ["Zn", "1c", "2/3", "1/3", 0.9213], ["Zn", "3d", 0.498, 0.502, 0.1729], ["Zn", "3d", 0.8362, 0.1638, 0.657]], "relaxed_in": "r²SCAN", "before_relaxation": {"source": "a calculated one from the Alexandria database", "space_group": "P3m1", "cell": {"a": 5.264, "c": 8.547}, "sites": [["Li", "1a", 0, 0, 0], ["Li", "1a", 0, 0, 0.3623], ["Li", "1b", "1/3", "2/3", 0.476], ["Ca", "1b", "1/3", "2/3", 0.8628], ["Zn", "1c", "2/3", "1/3", 0.4232], ["Zn", "1c", "2/3", "1/3", 0.9273], ["Zn", "3d", 0.497, 0.503, 0.1805], ["Zn", "3d", 0.8371, 0.1629, 0.6656]]}}, "values": {"formation_energy_eV_per_atom": -0.215, "energy_above_hull_meV_per_atom": 32, "cohesive_energy_eV_per_atom": 1.76, "band_gap_eV": 0.0, "states_at_fermi_level_per_eV_per_atom": 0.33, "unenhanced_sommerfeld_coefficient_mJ_per_K2_per_mol_of_atoms": 0.77, "density_g_per_cm3": 4.91, "volume_Å3_per_atom": 16.45, "magnetic_order": "none", "dimensions_of_bonding": 3, "is_polar": true, "nearest_neighbours_Å": {"Zn–Zn": 2.54, "Li–Zn": 2.94, "Ca–Zn": 3.04}, "neighbours": {"Li1": "12 Zn (6 at 2.98, 3 at 3.06 and 3 at 3.27 Å), 1 Li at 3.04 Å and 3 Ca at 3.23 Å", "Li2": "12 Zn (3 at 2.94 and 9 at 3.03 Å) and 4 Li (1 at 3.04 and 3 at 3.14 Å)", "Li3": "12 Zn (3 at 2.95, 3 at 3.02 and 6 at 3.03 Å), 3 Li at 3.14 Å and 1 Ca at 3.26 Å", "Ca": "12 Zn (3 at 3.04, 3 at 3.08 and 6 at 3.09 Å) and 4 Li (3 at 3.23 and 1 at 3.26 Å)", "Zn1": "6 Zn (3 at 2.55 and 3 at 2.57 Å) and 6 Li (3 at 3.02 and 3 at 3.03 Å) [icosahedron]", "Zn2": "6 Zn (3 at 2.62 and 3 at 2.72 Å), 3 Ca at 3.04 Å and 3 Li at 3.06 Å [icosahedron]", "Zn3": "6 Zn (2 at 2.56, 1 at 2.57 and 3 at 2.62 Å), 5 Li (1 at 2.95, 2 at 2.98 and 2 at 3.03 Å) and 1 Ca at 3.08 Å [icosahedron]", "Zn4": "6 Zn at 2.54 to 2.72 Å, 4 Li (1 at 2.94, 2 at 3.03 and 1 at 3.27 Å) and 2 Ca at 3.09 Å [icosahedron]"}, "lowest_mixture_of_other_formulas": [{"formula": "Li2CaZn9", "space_group": "P4/mbm", "share_of_atoms": 0.6, "formation_energy_eV_per_atom": -0.253, "structure_is_by_analogy": true}, {"formula": "LiZn", "space_group": "Fd-3m", "share_of_atoms": 0.3, "formation_energy_eV_per_atom": -0.21, "structure_is_from": "the Materials Project"}, {"formula": "CaZn2", "space_group": "Imma", "share_of_atoms": 0.1, "formation_energy_eV_per_atom": -0.318, "structure_is_from": "the Materials Project"}], "energy_above_that_mixture_meV_per_atom": 32}, "notes_on_the_results": {"notes": ["The relaxed crystal is itself among the listed phases, one from Alexandria.", "No lower state came from starting with parallel spins."]}, "run_times": {"relaxation_and_ground_state": ["The learned potential PET-MAD, first guess at the structure, which DFT may not use (12 atoms): 13 s on 4 vCPUs (Intel Xeon).", "r²SCAN single point, 5 runs (12 atoms): from 21 s (196 k-points, light settings) to 50 s (576 k-points) on 4 vCPUs (Intel Xeon), summing to 3.0 min.", "r²SCAN relaxation, 2 runs (12 atoms): 13 s (243 k-points, 5 steps) and 20 s (576 k-points, 4 steps) on 16 vCPUs (Intel Xeon).", "r²SCAN single point with band energies (12 atoms, 288 k-points, bands at 173 k-points): 42 s on 16 vCPUs (Intel Xeon).", "Together these used 33 vCPU-minutes."]}}